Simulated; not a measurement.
{"material": "amorphous Hf₆₇Ta₂₆Y₇ oxide", "family": "amorphous high-κ oxides", "design": {"base": "Hf", "second": "Ta", "second_percent": 26, "third": "Y", "third_percent": 7, "fourth": null, "fourth_percent": 0, "nitrogen": 0}, "nominal_atomic_percent": {"Hf": 21.65, "O": 67.69, "Ta": 8.4, "Y": 2.26}, "method": "One cell of this glass, which learned potentials quenched from the melt and DFT then relaxed. One cell's values scatter about the glass's. Springs kept the hot anions from pairing. So fast a quench leaves more disorder than a real glass has, and the composition may really crystallise or unmix. VASP then calculated the cells in r²SCAN+rVV10 at one k-point, without spin. A cell counts as relaxed if no force is over 0.15 eV/Å. A learned potential proposes how the ions follow a strain or a field, and directions in which it slides are pinned. That can leave one cell's modulus a fifth too high. The moduli are Voigt's averages, an upper bound. Neighbours are counted within 1.32 times the cation's usual distance to its three nearest anions, and their means are over the cations. The mean bond length averages each kind of bond's median. The formation energy is from the elements' crystals and molecules, whose runs had their own cutoff and k-meshes, with no correction. The electrons' responses are plain r²SCAN's. The spectrum is of independent electrons on a finer mesh, with the empty bands raised by HSE06's shift. Tauc's line is fitted where α is 30,000 to 200,000 per cm, and no gap is given where it ends well below the cells' lowest transitions. The index is at 633 nm, from ε∞ in a finite field, with that spectrum's dispersion.", "check_against_measurements": {"summary": "Against measurements on dense films and bulk glasses of oxides and oxynitrides, this method's mean error, and its root-mean-square error in a change, were: density 1% low and 5% (45 cases); Young's modulus 18% low and 21% (29 cases); index 1% high and 3% (34 cases); dielectric constant κ 3% low and 37% (76 cases); Tauc gap 13% low and 23% (31 cases, and 1 with no value). Over amorphous materials of all sorts, they were 1% high and 2% for 50 bond lengths, and 1% high and 13% for 53 coordination numbers. No formation energy or thermal conductivity was compared.", "properties": {"density": {"bar": "met", "least_change_taken_as_resolved": "12%"}, "Young's modulus": {"bar": "missed, with an error in a change of 21% (23% among films), against a bar of 11% and 64% for predicting no change", "least_change_taken_as_resolved": "26%"}, "refractive index": {"bar": "missed, with an error in a change of 4.1% among films, against a bar of 3.5% and 19% for predicting no change", "least_change_taken_as_resolved": "7%"}, "dielectric constant κ": {"bar": "missed, with an error in a change of 37% (45% among films), against a bar of 15% and 90% for predicting no change", "least_change_taken_as_resolved": "57%"}, "Tauc gap": {"bar": "missed, with an error in a change of 23%, against a bar of 9% and 39% for predicting no change", "least_change_taken_as_resolved": "26%"}, "mean bond length": {"bar": "missed, with an error in a change of 2.7% among films, against a bar of 2% and 22% for predicting no change", "least_change_taken_as_resolved": "4%"}, "mean coordination number": {"bar": "missed, with an error in a change of 13% (15% among films), against a bar of 10% and 69% for predicting no change", "least_change_taken_as_resolved": "17%"}}}, "atoms_in_the_cell": {"Hf": 21, "O": 65, "Ta": 8, "Y": 2}, "density_g_per_cm3": 8.407, "youngs_modulus_gpa": 125.811, "mean_coordination": 6.258, "mean_bond_length_angstrom": 2.088, "formation_energy_ev_per_atom": -3.539, "bulk_modulus_gpa": 97.829, "shear_modulus_gpa": 48.928, "failures": [], "structure_from_the_learned_potential": {"cubic_cell_side_angstrom": 10.841, "positions_angstrom": {"Hf": [[1.788, 7.26, 10.145], [6.985, 9.706, 4.436], [2.064, 10.476, 0.564], [10.823, 9.427, 4.895], [7.024, 3.382, 10.261], [7.027, 7.374, 1.788], [7.388, 9.182, 9.383], [4.376, 9.983, 8.9], [3.946, 2.524, 10.299], [8.668, 7.045, 4.508], [6.703, 1.157, 7.664], [5.561, 6.331, 9.669], [9.017, 3.823, 2.135], [3.463, 10.838, 5.896], [3.265, 5.327, 4.239], [9.43, 0.893, 10.178], [9.856, 9.203, 1.581], [8.95, 5.984, 10.323], [10.297, 7.133, 7.741], [5.523, 10.713, 1.611], [2.37, 7.673, 6.462]], "O": [[3.547, 6.582, 2.648], [9.211, 7.223, 1.272], [4.047, 7.186, 5.19], [1.594, 6.934, 8.178], [8.902, 9.057, 5.258], [2.899, 3.514, 0.917], [2.157, 9.156, 4.892], [7.207, 6.267, 3.321], [2.784, 3.082, 8.816], [1.291, 5.739, 3.36], [4.714, 1.722, 1.387], [5.867, 10.309, 10.611], [8.189, 8.872, 2.866], [10.474, 2.722, 3.167], [4.633, 0.853, 7.276], [4.924, 10.004, 4.759], [5.364, 6.462, 0.952], [5.348, 8.252, 9.32], [0.468, 8.547, 6.639], [2.213, 3.465, 3.897], [2.013, 5.789, 5.773], [3.579, 10.071, 1.821], [5.138, 4.224, 10.621], [4.844, 2.115, 4.13], [2.689, 9.034, 10.063], [10.48, 7.862, 3.488], [4.985, 4.792, 5.161], [7.49, 5.564, 6.184], [7.202, 5.076, 9.134], [3.531, 6.146, 10.084], [0.859, 8.249, 1.192], [1.8, 5.949, 0.893], [9.369, 3.479, 6.001], [3.202, 0.615, 10.067], [7.355, 7.303, 10.489], [6.225, 10.028, 7.949], [10.597, 7.086, 9.855], [8.545, 9.894, 0.201], [8.284, 0.179, 8.737], [1.917, 1.363, 1.882], [9.576, 5.202, 8.366], [9.629, 5.385, 3.319], [7.241, 0.539, 5.651], [3.509, 9.184, 7.256], [7.606, 3.204, 3.446], [7.761, 4.771, 0.801], [10.282, 4.952, 0.864], [4.337, 4.241, 2.672], [8.643, 8.031, 8.298], [5.085, 6.193, 7.658], [6.74, 2.872, 6.34], [6.721, 7.851, 5.283], [2.604, 1.019, 4.24], [10.812, 1.839, 9.111], [6.815, 0.546, 3.126], [9.958, 6.313, 5.899], [5.797, 8.856, 2.536], [1.962, 0.576, 7.195], [0.076, 10.675, 0.271], [1.052, 3.208, 6.532], [8.056, 2.724, 8.568], [8.522, 2.292, 0.497], [0.073, 0.583, 5.181], [5.765, 1.972, 9.448], [0.067, 10.455, 2.897]], "Ta": [[5.704, 6.297, 5.949], [1.41, 2.163, 7.932], [8.31, 4.166, 7.242], [3.432, 2.491, 2.754], [0.206, 6.396, 2.047], [3.721, 5.368, 1.108], [6.64, 2.081, 4.535], [0.77, 1.273, 3.587]], "Y": [[3.761, 8.6, 3.435], [0.247, 4.544, 5.011]]}}, "structure_relaxed_by_dft": {"cubic_cell_side_angstrom": 10.82, "positions_angstrom": {"Hf": [[1.792, 7.252, 10.118], [6.988, 9.697, 4.444], [2.044, 10.451, 0.565], [10.812, 9.425, 4.893], [7.003, 3.382, 10.257], [7.021, 7.339, 1.779], [7.374, 9.163, 9.368], [4.36, 9.977, 8.881], [3.933, 2.52, 10.261], [8.654, 7.039, 4.498], [6.693, 1.158, 7.664], [5.557, 6.327, 9.639], [8.99, 3.822, 2.126], [3.463, 10.808, 5.88], [3.258, 5.297, 4.24], [9.396, 0.902, 10.158], [9.836, 9.195, 1.586], [8.944, 5.978, 10.296], [10.29, 7.113, 7.724], [5.519, 10.682, 1.611], [2.376, 7.656, 6.448]], "O": [[3.543, 6.557, 2.646], [9.194, 7.217, 1.265], [4.04, 7.156, 5.164], [1.597, 6.919, 8.161], [8.893, 9.055, 5.256], [2.887, 3.503, 0.905], [2.162, 9.141, 4.886], [7.174, 6.241, 3.33], [2.789, 3.089, 8.774], [1.294, 5.709, 3.355], [4.712, 1.716, 1.378], [5.839, 10.299, 10.581], [8.179, 8.834, 2.875], [10.434, 2.74, 3.16], [4.623, 0.85, 7.265], [4.927, 9.977, 4.753], [5.354, 6.463, 0.941], [5.347, 8.244, 9.301], [0.475, 8.524, 6.624], [2.185, 3.423, 3.889], [1.999, 5.77, 5.761], [3.572, 10.057, 1.819], [5.123, 4.223, 10.613], [4.826, 2.108, 4.125], [2.693, 9.025, 10.04], [10.476, 7.861, 3.474], [4.974, 4.751, 5.163], [7.481, 5.552, 6.18], [7.187, 5.059, 9.106], [3.532, 6.146, 10.055], [0.876, 8.241, 1.191], [1.797, 5.933, 0.881], [9.347, 3.455, 5.996], [3.156, 0.632, 10.044], [7.345, 7.29, 10.462], [6.212, 10.01, 7.93], [10.582, 7.092, 9.84], [8.496, 9.884, 0.219], [8.28, 0.163, 8.709], [1.9, 1.36, 1.867], [9.567, 5.187, 8.351], [9.605, 5.401, 3.304], [7.227, 0.552, 5.653], [3.52, 9.152, 7.235], [7.588, 3.22, 3.449], [7.734, 4.794, 0.799], [10.262, 4.949, 0.856], [4.319, 4.225, 2.668], [8.629, 8.004, 8.283], [5.073, 6.196, 7.634], [6.727, 2.879, 6.36], [6.712, 7.838, 5.258], [2.609, 0.99, 4.216], [10.794, 1.839, 9.103], [6.806, 0.556, 3.13], [9.943, 6.306, 5.878], [5.796, 8.839, 2.522], [1.961, 0.543, 7.191], [0.051, 10.651, 0.266], [1.045, 3.171, 6.499], [8.052, 2.7, 8.59], [8.497, 2.301, 0.524], [0.06, 0.602, 5.18], [5.75, 1.967, 9.436], [0.071, 10.442, 2.897]], "Ta": [[5.7, 6.279, 5.922], [1.413, 2.143, 7.915], [8.283, 4.142, 7.241], [3.425, 2.473, 2.735], [0.21, 6.386, 2.049], [3.71, 5.359, 1.097], [6.626, 2.094, 4.535], [0.77, 1.298, 3.59]], "Y": [[3.763, 8.577, 3.419], [0.234, 4.527, 4.999]]}}, "run_times": ["melt and quench on the learned potential PET-MAD-S 1.6 (with VASP's single points, to correct its pressure), 6 runs (96 to 102 atoms): 4,795 to 7,497 s each on 4 vCPUs (AMD EPYC).", "r²SCAN+rVV10 relaxation in VASP, 6 runs (96 to 102 atoms): 425 to 815 s each on 16 vCPUs (AMD EPYC, Intel Xeon).", "r²SCAN response to a field in VASP, 4 runs (96 to 102 atoms): 1,389 to 3,570 s each on 16 vCPUs (AMD EPYC).", "r²SCAN+rVV10 force constants in VASP, 4 runs (96 to 102 atoms): 541 to 1,416 s each on 16 vCPUs (AMD EPYC, Intel Xeon).", "r²SCAN+rVV10 elastic constants in VASP, 6 runs (96 to 102 atoms): 849 to 1,415 s each on 16 vCPUs (AMD EPYC).", "HSE06 levels in VASP, 4 runs (96 to 102 atoms): 240 to 498 s each on 16 vCPUs (AMD EPYC).", "r²SCAN optical spectrum in VASP, 4 runs (96 to 102 atoms): 591 to 888 s each on 16 vCPUs (AMD EPYC)."]}